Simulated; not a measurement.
{"formula": "CaMn6Ge6", "space_group": "P6/mmm", "property": "electric field gradients and quadrupole couplings", "method": {"name": "r²SCAN", "program": "dft", "known_error": "In our tests on 74 crystals, none a known magnet or with a U, 83 quadrupole couplings lay typically 10% from the measured ones, but small ones can be far off, and in four salts with nearly degenerate d orbitals Fe's Mössbauer splittings were mostly 1.6 to 3 times too large."}, "notes": ["The gradients are for atoms at rest. Vzz is the tensor's principal value of largest size. A coupling is the size of eQVzz/h, for the isotope's tabulated quadrupole moment Q (Stone, IAEA, INDC(NDS)-0833, 2021). A site's number counts its element's sites in the structure's order.", "The gradients are those of the magnetic state, whose order, uneven filling of the orbitals or slight distortion can give a site a gradient or an asymmetry that the structure's symmetry forbids. Where it makes a site's atoms differ, the largest is given. An NQR line leaves out the hyperfine field of that order, which would split it.", "The remaining notes are on the crystal's structure and ground state.", "r²SCAN can give a metal moments that are too large, or that the real one lacks, and can choose the wrong order."], "caution": "Some of these results are doubtful; see the notes after them.", "values": {"sites": {"Ca": {"Vzz_1e21_V_per_m2": -1.17, "asymmetry": 0.0, "isotope": "43Ca", "quadrupole_coupling_size_MHz": 1.15, "highest_NQR_line_MHz": 0.246}, "Mn": {"Vzz_1e21_V_per_m2": -4.75, "asymmetry": 0.61, "Vzz_axis": "at right angles to c", "isotope": "55Mn", "quadrupole_coupling_size_MHz": 37.9, "highest_NQR_line_MHz": 10.7}, "Ge1": {"Vzz_1e21_V_per_m2": -11.5, "asymmetry": 0.0, "isotope": "73Ge", "quadrupole_coupling_size_MHz": 54.4, "highest_NQR_line_MHz": 9.06}, "Ge2": {"Vzz_1e21_V_per_m2": -17.0, "asymmetry": 0.0, "isotope": "73Ge", "quadrupole_coupling_size_MHz": 80.7, "highest_NQR_line_MHz": 13.5}, "Ge3": {"Vzz_1e21_V_per_m2": -3.16, "asymmetry": 0.0, "isotope": "73Ge", "quadrupole_coupling_size_MHz": 15.0, "highest_NQR_line_MHz": 2.5}}}, "structure": {"cell": {"a": 5.194, "c": 8.162}, "sites": [["Ca", "1a", 0, 0, 0], ["Mn", "6i", 0.5, 0, 0.2525], ["Ge", "2c", "1/3", "2/3", 0], ["Ge", "2d", "1/3", "2/3", 0.5], ["Ge", "2e", 0, 0, 0.3431]], "relaxed_in": "r²SCAN", "starting_structure": "a calculated one, made by putting other elements into a structure from the Materials Project or the Crystallography Open Database and relaxing it with the learned potential PET-OMat"}, "ground_state": {"method": "r²SCAN", "program": "dft", "energy_above_hull_meV_per_atom": 88, "magnetic_order": "ferromagnetic", "kind_of_order_is_decided_in_this_method": false}, "notes_on_the_results": {"notes": ["By Löwdin's projections, Mn's d orbitals hold 5.87 electrons, and dxy + dx²−y² − (dxz + dyz)/2 − dz² is −0.12, with z along the axis of Vzz. These counts move charge from anions to cations, so they compare only between sites with like neighbours, and to about 0.03 electron. A positive imbalance makes Vzz more positive, but uneven p orbitals, which aren't counted, often outweigh it.", "At Ca, Ge1, Ge2 and Ge3, a coarser mesh of k-points may change the gradient by up to a quarter, or by 0.04 × 10²¹ V/m² where it is small.", "The remaining notes are on the crystal's structure and ground state.", "Another structure of this formula, one from Alexandria in space group Immm, lies 16 meV per atom below the crystal.", "The magnetic order is undecided, since the lowest states are too close to rank with confidence."]}, "run_times": {"this_property": ["r²SCAN single point with electric field gradients, 2 runs (13 atoms, spin-polarised): 22 s (600 k-points) and 37 s (1,152 k-points) on 16 vCPUs (AMD EPYC).", "r²SCAN single point (13 atoms, 600 k-points, spin-polarised): 32 s on 16 vCPUs (AMD EPYC).", "Together these used 24 vCPU-minutes."]}}